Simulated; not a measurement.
{"formula": "Ag2GaBSe4", "space_group": "I-4", "property": "Seebeck coefficient against doping and temperature", "of": {"carriers": "holes"}, "method": {"name": "Boltzmann equation at a constant relaxation time, on HSE06's bands with spin–orbit coupling, as our own script fitted them to its levels and r²SCAN's", "program": "The DFT code and BoltzTraP2 26.3.1"}, "notes": ["BoltzTraP2 interpolated the bands from 340 k-points that symmetry leaves distinct, and misses further points near the edges by about 1 meV.", "Each mass is that of one parabolic band with as many holes and the same conductivity or Seebeck coefficient.", "The values without an axis are for grains of all orientations side by side.", "While one sign of carrier conducts, the coefficient depends on how the relaxation time changes with energy, and not on its length. The second set of values has scattering in proportion to the density of states, which in doped crystals missed measurements by more, nearly always falling short, and sometimes had the wrong sign.", "Doping only moves the Fermi level in the static crystal's bands, which is crude at 10²¹ per cm³. Phonon drag and polarons are left out, and whether the crystal can be so doped or so heated isn't calculated.", "The remaining notes are on the crystal's structure and ground state.", "r²SCAN puts Cu's and Ag's filled d levels too high, so such a compound's gap is typically 0.6 to 1.1 eV too narrow, and can close."], "caution": "Some of these results are doubtful; see the notes after them.", "values": {"net_doping_per_cm3": [1e+18, 1e+19, 1e+20, 1e+21], "seebeck_coefficient_microvolt_per_K": {"300 K": [541, 352, 206, 89], "600 K": [704, 506, 315, 146], "900 K": [760, 562, 366, 177]}, "seebeck_coefficient_with_scattering_by_density_of_states_microvolt_per_K": {"300 K": [395, 202, 53, 30], "600 K": [553, 356, 174, 72], "900 K": [648, 450, 259, 115]}, "seebeck_coefficient_by_axis_microvolt_per_K": {"a": {"300 K": [571, 381, 222, 94], "600 K": [718, 520, 327, 151], "900 K": [768, 570, 373, 181]}, "c": {"300 K": [492, 304, 169, 68], "600 K": [664, 467, 280, 124], "900 K": [734, 536, 341, 161]}}, "conductivity_over_relaxation_time_1e18_per_ohm_m_s": {"300 K": [0.043, 0.42, 3.7, 27], "600 K": [0.029, 0.29, 2.8, 23], "900 K": [0.023, 0.23, 2.3, 20]}, "conductivity_over_relaxation_time_by_axis_1e18_per_ohm_m_s": {"a": {"300 K": [0.039, 0.39, 3.8, 32], "600 K": [0.032, 0.32, 3.2, 28], "900 K": [0.027, 0.27, 2.7, 24]}, "c": {"300 K": [0.049, 0.47, 3.4, 18], "600 K": [0.023, 0.23, 2.1, 15], "900 K": [0.016, 0.16, 1.5, 12]}}, "fermi_level_below_the_valence_band_top_eV": {"300 K": [-0.08, -0.02, 0.05, 0.16], "600 K": [-0.26, -0.14, -0.02, 0.13], "900 K": [-0.47, -0.29, -0.11, 0.09]}, "conductivity_mass_in_electron_masses": {"300 K": [0.66, 0.68, 0.76, 1.0], "600 K": [0.96, 0.97, 1.0, 1.2], "900 K": [1.2, 1.2, 1.2, 1.4]}, "seebeck_mass_in_electron_masses": {"300 K": [1.4, 1.5, 2.2, 3.1], "600 K": [2.6, 2.6, 2.7, 2.9], "900 K": [2.6, 2.6, 2.6, 2.6]}, "highest_power_factor_over_relaxation_time_1e10_W_per_m_K2_s": {"300 K": 24, "600 K": 50, "900 K": 64}, "doping_at_that_power_factor_per_cm3": {"300 K": 5e+20, "600 K": 8e+20, "900 K": 1e+21}, "seebeck_coefficient_at_that_power_factor_microvolt_per_K": {"300 K": 121, "600 K": 159, "900 K": 177}, "gap_of_these_bands_eV": 1.87}, "structure": {"cell": {"a": 5.883, "c": 10.154}, "sites": [["Ag", "2a", 0, 0, 0], ["Ag", "2c", 0, 0.5, 0.25], ["Ga", "2b", 0, 0, 0.5], ["B", "2d", 0, 0.5, 0.75], ["Se", "8g", 0.1935, 0.2786, 0.6366]], "relaxed_in": "r²SCAN", "starting_structure": "a calculated one from the Alexandria database"}, "ground_state": {"method": "r²SCAN", "program": "dft", "energy_above_hull_meV_per_atom": 29, "magnetic_order": "none"}, "notes_on_the_results": {"notes": ["The bands are r²SCAN's, corrected by a fit to HSE06's own levels at 36 k-points. Near the edges the fit misses a point that is left out of it by about 3 meV, on average.", "The bands have a gap of 1.87 eV, against a gap of 1.32 eV in r²SCAN with spin–orbit coupling.", "Within 0.3 eV of their top, the valence bands have maxima at Γ (one valley), at a point near k = (0.57, 0.03, 0.01) (4 valleys, in one spin–orbit branch, 0.06 eV lower), at a point near k = (0.57, 0.01, 0) (4 valleys, in one spin–orbit branch, 0.08 eV lower) and at Γ (one valley, 0.27 eV lower). Here k is in the reciprocal axes of the conventional cell. Valleys with a barrier of under 15 meV between them count as one. Where the coupling parts the spins, a valley that is named for a point may lie beside it.", "The highest power factor is sought among the dopings of 10¹⁷ to 10²¹ per cm³ that give the coefficient the carriers' own sign, and leave the Fermi level within 0.5 eV of the gap. At 900 K it is still rising at one of those limits."], "on_the_method": {"known_error": "In our only tests with gaps over 1 eV in r²SCAN, on three oxides and TiCoSb, whose gaps reach 2.2 eV, it fell short of all 14 measured coefficients, typically by a third."}}, "run_times": {"this_property": ["r²SCAN+SOC single point with band energies, 7 runs (8 atoms, 4×4×4 k-mesh): from 13 s (bands at 15 k-points) to 33 s (bands at 91 k-points) on 16 vCPUs (AMD EPYC), summing to 2.8 min.", "r²SCAN+SOC single point with band energies, 2 runs (8 atoms, 4×4×4 k-mesh): 23 s (bands at 4 k-points) and 28 s (bands at 6 k-points) on 4 vCPUs (AMD EPYC).", "Gaussian-process model of a hybrid's correction to the bands, 3 runs: 1 s each on 4 vCPUs (AMD EPYC), summing to 3 s.", "HSE06+SOC single point with band energies, 2 runs (8 atoms, 3×3×3 k-mesh, light settings): 2.1 min (bands at 12 k-points) and 3.6 min (bands at 18 k-points) on 16 vCPUs (AMD EPYC).", "BoltzTraP2, band interpolation and Boltzmann transport (8 atoms, 12 bands, 340 irreducible k-points): 14 s on 4 vCPUs (AMD EPYC).", "BoltzTraP2, band interpolation and search for valleys (8 atoms, 12 bands, 340 irreducible k-points): 11 s on 4 vCPUs (AMD EPYC).", "Together these used 2.4 vCPU-hours."]}}